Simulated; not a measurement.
{"property": "XPS core-level shifts at a defect", "host": "rhombohedral LaAlO₃", "formula": "LaAlO3", "space_group": "R-3c", "defect": "Sr on a site of La next to Sr on a site of La", "symbol": "Sr_La–Sr_La(0)", "charge": 0, "series": ["Core-level shifts of Sr in rhombohedral LaAlO₃"], "method": "Every value is calculated by DFT, and not measured, in the plane-wave PAW program VASP 6.6.1. The cell has 160 sites, on a lattice from r²SCAN in our DFT code, with one mean-value k-point, a cutoff of 410 eV and the PAW files Al_GW, La, O and Sr_sv. The start is the lowest state of this charge in an earlier search of many sites, shapes and spins, in r²SCAN and HSE06. Its relaxation is in the meta-GGA r²SCAN, as a closed shell. That state's bonds, charges and core levels are used to choose at most three atoms, within 5.5 Å of the defect. On that structure, r²SCAN, the screened hybrid HSE06 and the GGA PBEsol give each one's binding energy as the difference of two total energies (ΔSCF), without and with a whole core hole. Its electron leaves the cell, the valence electrons relax, and the atoms and the other core electrons are held. The hole has no spin, and there is no spin–orbit coupling. Such an energy holds a constant of the PAW file, so only its shift is given, from a reference in the same supercell. Our own code aligns each cell with the perfect one by its far atoms' core levels, and takes out the potential of a charged defect's images, as Kumagai and Oba's point charges (Phys. Rev. B 89, 195205) in the crystal's calculated static permittivity. Bader charges are from critic2, with the smooth valence density summed in the whole density's basins, so they can differ from all-electron ones. The warm-ups start from neutral atoms' density, which in a charged cell draws a harmless warning from VASP's mixer (BRMIX).", "definitions": "A positive shift is to a higher binding energy. It's that between two peaks of one sample, with one Fermi level, in the limit of few defects. A defect that moves the Fermi level also moves all the peaks together, which isn't counted. A charged defect's own potential is counted, with no screening by free carriers or by a nearby defect of the other sign. The initial-state part is from the Kohn–Sham core level in the ground state, and the screening part is the rest, which is negative where the electrons screen the hole better than at the reference. The final state is the one that an SCF with a closed shell reached, and there are no satellites, widths or intensities. Few atoms lie beside a dilute defect, so a shift doesn't show that its peak could be seen. A small v is a vacancy.", "lab_check": "This method missed its lab check, whose mark was a mean miss of 25%. On 36 shifts of a host's atom with one or two known bonds changed, r²SCAN's mean miss was 0.63 eV, or 56% of the measured shifts' mean size (59% in HSE06 and 52% in PBEsol). Of the 34 that were measured at 0.3 eV or more, it gave 33 the right sign and 1 almost no shift, but it gave the smaller shift of Si–H in silicon the wrong sign. All are lines of O, C, Si, Ge or As, so no metal's line was checked, and none was measured at a lone defect in a bulk crystal. They are of the same bond at a surface, at an interface or in a film, where its strain, screening and charge differ. Our shift was too large in 13 of the 14 where our defect was charged (mostly O–H), and too small in 15 of the 22 where it was neutral. On 6 shifts between two forms of a guest, mostly in heavily doped or implanted samples, r²SCAN's mean miss was 2.55 eV (89%), with every sign right. Most of that miss is from two shifts in SiO₂ between forms of opposite charge, which it made about 2.5 times too large.", "known_error": "In our tests in r²SCAN, a cell about twice as large moved 35 shifts at 16 charged defects by a mean 0.02 eV (1.5% of their mean size) and at most 0.08, and 12 shifts at 6 neutral ones by a mean 0.04 eV (6%) and at most 0.15, at a deep defect in silicon. A cutoff of 600 eV with harder PAW files for the light elements moved 20 shifts by a mean 0.01 eV (0.7%). Like atoms' core levels in the perfect cells differ by up to 0.04 eV, and mostly by under 0.01, so a shift of under 0.1 eV means little. Searching 61 defects again, with three times the random moves, found a lower state at 7 of their 183 stable charges (4%).", "notes": ["A list of an atom's neighbours stops at twelve or fourteen, and may skip mere contacts, so more atoms can lie within its range of lengths."], "lines": [{"line": "Sr 3d", "atom": "Sr1", "which": "the defect's own Sr", "neighbours_in_r²SCAN": "12 O at 2.58 to 2.90 Å and 2 Al at 3.23 to 3.24 Å", "Bader_charge_in_r²SCAN_e": 1.61, "against": "the line of Sr_La(-1) in the same crystal", "shift_eV": {"r²SCAN": 0.32, "HSE06": 0.34, "PBEsol": 0.31}, "agreement_between_methods": "The three methods agree on the sign. They span 0.03 eV, or 9% of their mean size.", "parts_in_r²SCAN_eV": {"initial_state": 0.31, "screening": 0.01}, "alignment_and_images_included_in_r²SCAN_eV": 0.01, "reference_sites_in_r²SCAN": [{"neighbours": "12 O at 2.58 to 2.87 Å and 2 Al at 3.27 Å", "Bader_charge_e": 1.61}]}, {"line": "Sr 3d", "atom": "Sr2", "which": "the defect's own Sr", "neighbours_in_r²SCAN": "12 O at 2.37 to 3.07 Å", "Bader_charge_in_r²SCAN_e": 1.6, "against": "the line of Sr_La(-1) in the same crystal", "shift_eV": {"r²SCAN": -0.14, "HSE06": -0.12, "PBEsol": -0.13}, "agreement_between_methods": "The three methods agree on the sign. They span 0.02 eV, or 15% of their mean size.", "parts_in_r²SCAN_eV": {"initial_state": -0.16, "screening": 0.02}, "alignment_and_images_included_in_r²SCAN_eV": 0.01, "reference_sites_in_r²SCAN": [{"neighbours": "12 O at 2.58 to 2.87 Å and 2 Al at 3.27 Å", "Bader_charge_e": 1.61}]}, {"line": "O 1s", "atom": "O3", "which": "the O whose bonds the defect changes most, or one of several such, which is on or near a site of its own, 2.4 Å from the nearest part of the defect", "neighbours_in_r²SCAN": "1 O at 1.54 Å, 1 Al at 1.85 Å, 1 Sr at 2.37 Å and 1 La at 2.43 Å", "Bader_charge_in_r²SCAN_e": -0.83, "against": "the line of O in the perfect crystal", "no_value": {"r²SCAN": "With the core hole, the far atoms feel about half of the usual charge or less, by a rough test of ours. So unless a filled defect level is only polarised, the valence band may have given the defect much of an electron, leaving a hole spread over the cell, whose energy this cell can't give."}}], "structure_in_r²SCAN": {"shape": "One Sr lies on a 12-fold site of La, with 12 O at 2.58 to 2.90 Å. One Sr lies on a 12-fold site of La, with 12 O at 2.37 to 3.07 Å. Those two atoms are 3.85 Å apart. Of the host's other atoms, these have drawn together: O–O from 2.68 to 1.54 Å. Of the host's other atoms, these have drawn apart: O–Al from 1.90 to 2.73 Å and O–La from 2.68 to 3.50 Å.", "largest_force_eV_per_Å": 0.02, "triplet_above_the_closed_shell_at_this_structure_and_k_point_eV": 2.75, "nearest_and_most_shifted_atoms": {"columns": "atom, x, y and z (Å from the defect's middle), Bader charge (e), and initial-state shift (eV; Al 2p, O 1s and Sr 3d) from its own site in the perfect crystal, or for one of the defect's own atoms from its reference", "rows": ["Sr1 1.403 0.814 -1.035 +1.61 +0.31", "Sr2 -1.403 -0.813 1.035 +1.60 -0.16", "O3 0.414 -0.447 2.515 -0.83 +2.85", "O4 -2.563 -3.053 1.167 -1.57 -0.16", "O5 -1.276 0.741 -0.959 -1.59 -0.30", "O6 -3.973 -0.696 1.057 -1.57 -0.08", "O7 0.141 0.013 -3.143 -1.57 -0.17", "O8 2.737 3.043 -1.012 -1.57 -0.21", "O9 -2.673 -1.602 -1.148 -1.56 -0.05", "O10 0.033 -1.720 -1.034 -1.57 -0.12", "O11 2.678 -1.542 -1.005 -1.56 +0.10", "O12 1.279 -0.663 1.256 -0.89 +3.10", "O13 0.000 3.122 -1.138 -1.56 -0.16", "O14 -2.586 -0.108 3.361 -1.57 +0.12", "O15 -2.536 1.633 1.283 -1.56 -0.11", "O16 2.858 0.094 -3.220 -1.57 -0.09", "Al17 1.395 -2.420 0.058 +2.51 +0.21", "O18 -1.101 0.850 5.273 -1.56 +0.24", "O19 0.208 -1.394 5.404 -1.56 +0.24", "O20 1.354 2.184 3.558 -1.57 +0.27", "O21 -2.533 -1.474 5.745 -1.57 +0.23"]}, "references": {"Sr_La(-1)": "One Sr lies on a 12-fold site of La, with 12 O at 2.58 to 2.87 Å."}, "primitive_cell_Å": ["-2.6844 1.5498 4.3704", "-2.6844 -1.5498 -4.3704", "0.0000 -3.0997 4.3704"], "supercell_matrix": [[-1, 1, -1], [-1, 1, 3], [3, 1, -1]], "nearest_image_Å": 13.1}, "run_times": ["r²SCAN relaxation in VASP, with core levels and a triplet's single point, 2 runs (160 atoms): 1,478 to 2,771 s each on 16 vCPUs (AMD EPYC, Intel Xeon).", "r²SCAN relaxation of the perfect cell in VASP, with core levels (160 atoms): 335 s on 16 vCPUs (Intel Xeon).", "r²SCAN single point in VASP, and its Bader charges in critic2, 3 runs (160 atoms): 338 to 449 s each on 16 vCPUs (AMD EPYC, Intel Xeon).", "r²SCAN single points without a core hole and with each, in VASP, from a semilocal warm-up, 3 runs (160 atoms): 613 to 3,323 s each on 16 vCPUs (AMD EPYC, Intel Xeon).", "HSE06 single point without a core hole, in VASP, from a semilocal warm-up, 3 runs (160 atoms): 1,914 to 3,167 s each on 16 vCPUs (AMD EPYC, Intel Xeon).", "HSE06 single point with a core hole, in VASP, from a semilocal warm-up, 4 runs (160 atoms): 1,308 to 3,250 s each on 16 vCPUs (AMD EPYC, Intel Xeon).", "PBEsol single points without a core hole and with each, in VASP, from a semilocal warm-up, 3 runs (160 atoms): 439 to 777 s each on 16 vCPUs (AMD EPYC, Intel Xeon).", "PBEsol single point without a core hole, in VASP, from a semilocal warm-up (160 atoms): 353 s on 16 vCPUs (AMD EPYC)."]}